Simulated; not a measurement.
{"formula": "Rb2VSe2S", "space_group": "C2/m", "property": "magnetic ground state among collinear orders", "method": {"name": "r²SCAN+rVV10", "program": "dft", "known_error": "On insulators without a U in our tests, it told rightly whether a magnet has a net moment or is an antiferromagnet in 124 of 135, missed measured ordered moments by 0.4 μB on average, and gave an order to 9 of 22 that really have none. Its competing phases and elements may have used any of our builds. Put on one zero, their energies agreed within 0.13 meV per atom in nine of ten, but about one magnetic run in fifty ended in another state."}, "caution": "Some of these results are doubtful; see the notes after them.", "values": {"magnetic_order": "none", "kind_of_order_is_decided_in_this_method": true, "net_moment_μB_per_formula_unit": 0.0}, "structure": {"cell": {"a": 13.626, "b": 7.042, "c": 9.842, "beta": 126.2}, "sites": [["Rb", "4i", 0.0835, 0, 0.3522], ["Rb", "4i", 0.2878, 0, 0.1796], ["V", "4i", 0.3971, 0, 0.839], ["Se", "4i", 0.2057, 0, 0.7724], ["Se", "4i", 0.3974, 0, 0.6082], ["S", "4g", 0, 0.2498, 0]], "relaxed_in": "r²SCAN+rVV10", "starting_structure": "a calculated one from the Open Quantum Materials Database"}, "ground_state": {"method": "r²SCAN+rVV10", "program": "dft", "energy_above_hull_meV_per_atom": 5}, "notes_on_the_results": {"notes": ["The crystal's relaxation began in space group P-1 with 12 atoms in the primitive cell, and ended within 0.03 Å of the higher symmetry of space group C2/m.", "No lower state came from starting with parallel or opposed spins.", "At its size, the gap in r²SCAN+rVV10 is typically 20 to 40% too narrow, by our tests, and can be under half the real one."]}}